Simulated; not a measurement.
{"formula": "Ca5In2Bi6", "space_group": "Pbam", "property": "electric field gradients and quadrupole couplings", "method": {"name": "r²SCAN+rVV10", "program": "dft", "known_error": "In our tests on 74 crystals, 83 quadrupole couplings of various elements lay typically 10% from the measured ones, and within 25% four times in five, though small ones can be far off."}, "notes": ["The gradients are for atoms at rest. Vzz is the tensor's principal value of largest size. A coupling is the size of eQVzz/h, for the isotope's tabulated quadrupole moment Q (Stone, IAEA, INDC(NDS)-0833, 2021, and for Bi arXiv:2503.19488). A site's number counts its element's sites in the structure's order. The gradients are calculated with harder PAW data than usual, which can change the gradients at elements other than Bi by about a tenth.", "Spin–orbit coupling is left out, which can move the gradients at and beside In and Bi. In our tests it moved some heavy elements' by next to nothing, and Bi's in Bi₂Se₃ by over half."], "caution": "Some of these results are doubtful; see the notes after them.", "structure": {"cell": {"a": 7.559, "b": 23.38, "c": 4.638}, "sites": [["Ca", "2a", 0, 0, 0], ["Ca", "4g", 0.0333, 0.4105, 0], ["Ca", "4g", 0.2302, 0.2426, 0], ["In", "4h", 0.1762, 0.1189, 0.5], ["Bi", "4g", 0.0526, 0.8627, 0], ["Bi", "4h", -0.0019, 0.3104, 0.5], ["Bi", "4h", 0.2032, 0.4958, 0.5]], "relaxed_in": "r²SCAN+rVV10", "starting_structure": "a guess, made by putting other elements into another crystal's structure, and relaxing or resizing it with learned potentials"}, "values": {"sites": {"Ca1": {"Vzz_1e21_V_per_m2": -1.86, "asymmetry": 0.5, "isotope": "43Ca", "quadrupole_coupling_size_MHz": 1.83, "highest_NQR_line_MHz": 0.383}, "Ca2": {"Vzz_1e21_V_per_m2": 1.32, "asymmetry": 0.16, "isotope": "43Ca", "quadrupole_coupling_size_MHz": 1.3, "highest_NQR_line_MHz": 0.278}, "Ca3": {"Vzz_1e21_V_per_m2": -0.8, "asymmetry": 0.33, "isotope": "43Ca", "quadrupole_coupling_size_MHz": 0.793, "highest_NQR_line_MHz": 0.168}, "In": {"Vzz_1e21_V_per_m2": 5.72, "asymmetry": 0.27, "isotope": "115In", "quadrupole_coupling_size_MHz": 107, "highest_NQR_line_MHz": 17.7}, "Bi1": {"Vzz_1e21_V_per_m2": -72.1, "asymmetry": 0.54, "Vzz_axis": "at 90° to its shortest bond (to In)", "isotope": "209Bi", "quadrupole_coupling_size_MHz": 735, "highest_NQR_line_MHz": 120}, "Bi2": {"Vzz_1e21_V_per_m2": 55.9, "asymmetry": 0.06, "Vzz_axis": "towards a neighbouring In", "isotope": "209Bi", "quadrupole_coupling_size_MHz": 570, "highest_NQR_line_MHz": 95.0}, "Bi3": {"Vzz_1e21_V_per_m2": 69.4, "asymmetry": 0.92, "Vzz_axis": "towards a neighbouring Bi", "isotope": "209Bi", "quadrupole_coupling_size_MHz": 708, "highest_NQR_line_MHz": 109}}}, "ground_state": {"method": "r²SCAN+rVV10", "program": "dft", "energy_above_hull_meV_per_atom": 0, "magnetic_order": "none"}, "notes_on_the_results": {"notes": ["By Löwdin's projections, Bi1's p orbital along the axis of Vzz holds 1.47 electrons, and the two across it 1.11 each on average; Bi2's p orbital along the axis of Vzz holds 1.12 electrons, and the two across it 1.43 each on average; Bi3's p orbital along the axis of Vzz holds 1.01 electrons, and the two across it 1.34 each on average. These counts move charge from anions to cations, so they compare only between sites with like neighbours, and to about 0.03 electron. In our tests such counts followed large changes of a gradient, but not always those of about 10%.", "At Ca1, Ca2, Ca3 and In, a coarser mesh of k-points may change the gradient by up to a quarter, or by 0.04 × 10²¹ V/m² where it is small.", "Where the asymmetry is near 1, Vzz's sign and axis say little."]}, "run_times": {"this_property": ["r²SCAN+rVV10 single point with electric field gradients, 2 runs (26 atoms, 800 eV cutoff): 71 s (70 k-points) and 3.1 min (144 k-points) on 16 vCPUs.", "r²SCAN+rVV10 single point (26 atoms, 140 k-points): 89 s on 16 vCPUs (Intel Xeon).", "Together these used 92 vCPU-minutes."]}}